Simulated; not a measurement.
{"formula": "MgNiRh2", "space_group": "I-4m2", "property": "plasma frequency and Fermi velocity", "method": {"name": "r²SCAN", "program": "The DFT code and BoltzTraP2 26.3.1", "known_error": "In our tests on 28 metals, its plasma frequencies missed the measured ones by 13% in the median and were mostly too high, most of all in the magnets Fe and FeSn, at 1.7 and 2.6 times the measured."}, "notes": ["BoltzTraP2 interpolated the bands from 2266 irreducible k-points. The sums over the Fermi surface are at 300 K, without spin–orbit coupling. The plasma frequency is Drude's, unscreened. All electrons are taken to have one mean free path λ, which isn't calculated. Correlations that make electrons heavier are left out."], "structure": {"cell": {"a": 3.744, "c": 7.639}, "sites": [["Mg", "2a", 0, 0, 0], ["Ni", "2c", 0, 0.5, 0.25], ["Rh", "2b", 0, 0, 0.5], ["Rh", "2d", 0, 0.5, 0.75]], "relaxed_in": "r²SCAN", "starting_structure": "a calculated one from the Alexandria database"}, "values": {"plasma_frequency_eV": 3.51, "rms_fermi_velocity_1e5_m_per_s": 2.66, "resistivity_times_mean_free_path_1e-16_ohm_m2": 12.2, "lowest_plasma_frequency_eV": 2.85, "highest_plasma_frequency_eV": 3.8, "resistivity_times_mean_free_path_along_best_axis_1e-16_ohm_m2": 10.5, "resistivity_times_mean_free_path_along_worst_axis_1e-16_ohm_m2": 17.6}, "ground_state": {"method": "r²SCAN", "program": "dft", "energy_above_hull_meV_per_atom": 105, "magnetic_order": "none"}, "notes_on_the_results": {"notes": ["The plasma frequency is 3.80 eV in the ab plane and 2.85 along c, with a root mean square of 3.51. On their own k-mesh, these sums have 0.89 states per eV and atom at the Fermi level.", "The resistivity times λ is 10.5 × 10⁻¹⁶ Ω m² in the ab plane and 17.6 along c, with a harmonic mean of 12.2.", "The remaining notes are on the crystal's structure and ground state.", "Another structure of this formula, one built by analogy with a form of MgFeRh₂, in space group Fm-3m, lies 25 meV per atom below the crystal."]}, "run_times": {"this_property": ["r²SCAN single point with band energies, 6 runs (4 atoms, 864 k-points): from 15 s (bands at 153 k-points) to 48 s (bands at 330 k-points) on 4 vCPUs (Intel Xeon), summing to 3.2 min.", "r²SCAN single point with band energies, 2 runs (4 atoms, 864 k-points, bands at 1,133 k-points): 15 to 17 s each on 16 vCPUs (Intel Xeon).", "BoltzTraP2, band interpolation and Boltzmann transport, 4 runs (4 atoms, 6 bands): from 7 s (153 irreducible k-points) to 58 s (2,266 irreducible k-points) on 4 vCPUs (AMD EPYC), summing to 85 s.", "Together these used 27 vCPU-minutes."]}}